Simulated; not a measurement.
{"formula": "YIrZn4", "space_group": "F-43m", "property": "elastic stiffness", "method": {"name": "r²SCAN, from the stresses under strains of about 1% with the atoms relaxed, at 0 K", "program": "dft", "known_error": "In our tests of r²SCAN on semiconductors and insulators without moments, the bulk modulus was typically 6% from the measured one (167 crystals), and the shear modulus 4%, mostly too high (57)."}, "notes": ["The constants are the independent ones, in Voigt's notation.", "The first three moduli are a polycrystal's, as Hill's means of Reuss's and Voigt's bounds, and they give the sound speeds and the Debye temperature. The hydrostatic bulk modulus is a single crystal's, in the limit of zero pressure. The minimum conductivity is Cahill's estimate of what vibrations alone would carry in the same solid fully disordered, at high temperature, and isn't the crystal's.", "An elastically stable crystal can still have unstable vibrations.", "The values leave out spin–orbit coupling.", "The remaining notes are on the crystal's structure and ground state.", "In an intermetallic compound, boride, carbide or silicide of a transition metal, the gap in r²SCAN can be too wide as well as too narrow."], "structure": {"cell": {"a": 7.156}, "sites": [["Y", "4a", 0, 0, 0], ["Ir", "4c", 0.25, 0.25, 0.25], ["Zn", "16e", 0.6238, 0.6238, 0.6238]], "relaxed_in": "r²SCAN", "starting_structure": "a calculated one from the Alexandria database"}, "values": {"bulk_modulus_GPa": 133, "shear_modulus_GPa": 67.4, "young_modulus_GPa": 173, "poisson_ratio": 0.28, "elastically_stable": true, "elastic_constants_GPa": {"C11": 229, "C12": 85.2, "C44": 64.6}, "density_g_per_cm3": 9.84, "hydrostatic_bulk_modulus_GPa": 133, "bulk_modulus_bounds_GPa": [133, 133], "shear_modulus_bounds_GPa": [67.3, 67.5], "universal_anisotropy_index": 0.01, "bulk_over_shear_modulus": 1.97, "young_moduli_along_x_y_z_GPa": [182, 182, 182], "linear_compressibilities_along_x_y_z_per_TPa": [2.51, 2.51, 2.51], "longitudinal_sound_speed_km_per_s": 4.76, "transverse_sound_speed_km_per_s": 2.62, "mean_sound_speed_km_per_s": 2.92, "debye_temperature_K": 350, "minimum_lattice_thermal_conductivity_W_per_m_K": 0.9}, "ground_state": {"method": "r²SCAN", "program": "dft", "energy_above_hull_meV_per_atom": 0, "magnetic_order": "none"}, "run_times": {"this_property": ["r²SCAN relaxation in a fixed cell for the elastic constants, 3 runs (6 atoms, 6×6×6 k-mesh): from 9 s (1 step) to 25 s (4 steps) on 4 vCPUs (AMD EPYC), summing to 57 s."]}}